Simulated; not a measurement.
{"formula": "CoRhSb2", "space_group": "P-3m1", "property": "magnetic moments under pressure", "method": {"name": "r²SCAN, from cells of slightly less and more volume with the shape and atoms relaxed, at 0 K", "program": "dft", "known_error": "In our tests of r²SCAN on three strongly magnetic metals, the net moment's fall with pressure was within 12% of the measured one in two of them, but three times too small in YFe₂, and in 29 crystals whose d ln m/d ln V was 1 or more, another meta-GGA found no magnetic order in half, and typically differed by a factor of two in the rest."}, "notes": ["The values leave out spin–orbit coupling.", "The remaining notes are on the crystal's structure and ground state.", "r²SCAN puts the magnetic metals Cr, Fe and Co too low in energy beside many of their compounds, so one that has been made can seem unstable, most of all where that element is among its competing phases."], "caution": "The crystal's structure or ground state is in some doubt; see the notes after the results.", "structure": {"cell": {"a": 3.915, "c": 5.392}, "sites": [["Co", "1a", 0, 0, 0], ["Rh", "1b", 0, 0, 0.5], ["Sb", "2d", "1/3", "2/3", 0.2333]], "relaxed_in": "r²SCAN", "starting_structure": "a calculated one from the Open Quantum Materials Database"}, "values": {"log_moment_slope_with_log_volume": 15.6, "hydrostatic_bulk_modulus_GPa": 127}, "ground_state": {"method": "r²SCAN", "program": "dft", "energy_above_hull_meV_per_atom": 113, "magnetic_order": "antiferromagnetic"}, "notes_on_the_results": {"notes": ["With 2% less and more volume (steps of 0.02 in ln V), and the shape and atoms relaxed, in the same magnetic order, the pressure changes by +2.72 and −2.36 GPa, which is a bulk modulus of 127 GPa. Each 1% of volume changes a by 0.34% and c by 0.33%.", "The integral of the spin density's size, which is 0.21 μB per atom, changes by −32.97% when squeezed and by +29.58% when stretched, so d ln m/d ln V is 15.64.", "The remaining notes are on the crystal's structure and ground state.", "Only some starts reach its moments, and DFT often gives such a metal moments that the real one lacks, so this one's may not be real."]}, "run_times": {"this_property": ["r²SCAN relaxation in a fixed cell, 11 runs (8 atoms, 630 k-points, spin-polarised): from 17 s (1 step) to 29 s (3 steps) on 16 vCPUs (AMD EPYC), summing to 4.7 min."]}}